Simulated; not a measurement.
{"material": "amorphous Mg₀.₈Hf₀.₂O₁.₂ on GaN", "family": "amorphous insulators on GaN and silicon carbide", "design": {"channel": "GaN", "host": "Mg", "guest": "Hf", "share": 0.2, "nitrogen": 0}, "what": "one cell of amorphous Mg₀.₈Hf₀.₂O₁.₂", "formula": "Hf11Mg44O66", "method": "Quenched from the melt with the learned potential PET-MAD, which also gave the vibrations, and relaxed with its cell in r²SCAN (our DFT code). The gap with vibrations is from one snapshot, so its difference from the gap at rest is noisy. A gap is at Γ. It passes over one filled level for every 20 anions, and up to as many empty ones that are spread over fewer than ten atoms. The optical permittivity is from r²SCAN in VASP.", "check_against_measurements": {"summary": "Barriers for holes were compared with 18 photoemission values from three groups, mostly of simple oxides on GaN. A change of insulator within one group's values was 0.63 eV off, against 1.03 eV for predicting no change, but among the metal oxides alone it was hardly better than predicting no change. Barriers for electrons failed the same check (1.6 eV off, no better than no change), and oxynitrides, the interface's own dipole and the other properties are unchecked.", "properties": {"barrier for holes": {"bar": "missed, with an error in a change of 0.63 eV, where 0.5 was allowed and predicting no change gives 1.03", "least_change_taken_as_resolved": "0.65 eV"}}, "failed": {"barrier for electrons": "an error in a change of 1.63 eV, against a bar of 0.50 and 1.60 for predicting no change"}}, "known_limit": "Against 12 measured cases on GaN and SiC, ten of this method's conduction edges were within about 0.8 eV, as often high as low. MgO's was about 3 eV too low, and that of an oxide of Al and Ti 1.5 eV too high. So a change in the barrier for electrons between insulators was no better than predicting none.", "caveats": ["By our own rule, a cell is partly crystallised if its cations' strongest Bragg peak is over half a perfect crystal's. Glassy ones have 0.15 to 0.4 of it, and some lie between.", "The hybrid's gaps of these glasses can miss those of real films by about 2 eV either way. Silica's is 9.9 eV against a measured 8.9 (Afanas'ev and Stesmans, 2000), and MgO's barriers on GaN are 2.3 eV for holes and 0.1 for electrons, against a measured 1.2 and 2.8 (Supardan and colleagues, 2019)."], "quench_ps": 14.4, "partly_crystallised": false, "density_g_cm3": 4.727, "optical_permittivity_zz": 3.208, "gap_ev": {"r2scan": 4.024, "hse06": 4.984, "dielectric_dependent_pbe0": 6.305, "dielectric_dependent_pbe0_with_vibrations": 5.997}, "cations": {"Hf": {"anions_around": 6.0, "median_bond_angstrom": 2.085}, "Mg": {"anions_around": 4.636, "median_bond_angstrom": 2.03}}, "largest_force_left_ev_angstrom": 0.013, "structure_from_learned_potential": {"lattice_angstrom": [[11.294, 0.0, 0.0], [0.0, 11.294, 0.0], [0.0, 0.0, 11.294]], "sites_fractional": [["Hf", 0.2328, 0.5668, 0.5467], ["Mg", 0.5956, 0.3105, 0.1032], ["O", 0.4584, 0.262, 0.0175], ["Hf", 0.7381, 0.4535, 0.5499], ["O", 0.5651, 0.9501, 0.8323], ["O", 0.6467, 0.2316, 0.2456], ["O", 0.1099, 0.2664, 0.3814], ["Mg", 0.3164, 0.1765, 0.0721], ["Mg", 0.6565, 0.7032, 0.4949], ["O", 0.8592, 0.9926, 0.2068], ["Mg", 0.0528, 0.3652, 0.5163], ["O", 0.0061, 0.8298, 0.5121], ["Hf", 0.6477, 0.8667, 0.9828], ["O", 0.3574, 0.1979, 0.699], ["O", 0.2611, 0.8685, 0.4422], ["O", 0.2109, 0.7146, 0.6557], ["Mg", 0.1639, 0.4758, 0.9865], ["Mg", 0.073, 0.3264, 0.2229], ["O", 0.9164, 0.2468, 0.2082], ["Mg", 0.2812, 0.0151, 0.3318], ["O", 0.886, 0.5268, 0.2049], ["O", 0.1169, 0.1065, 0.8399], ["O", 0.5971, 0.3812, 0.6475], ["O", 0.7747, 0.5196, 0.9192], ["Mg", 0.5964, 0.8067, 0.7252], ["Mg", 0.1455, 0.8847, 0.6281], ["O", 0.1368, 0.4759, 0.1609], ["O", 0.3902, 0.3874, 0.3144], ["Hf", 0.5336, 0.5027, 0.2885], ["O", 0.6002, 0.0221, 0.071], ["O", 0.5878, 0.4832, 0.1274], ["Hf", 0.9893, 0.4704, 0.7631], ["Mg", 0.786, 0.321, 0.314], ["Mg", 0.8028, 0.6502, 0.303], ["O", 0.368, 0.1327, 0.4378], ["Mg", 0.9521, 0.6692, 0.5618], ["O", 0.0515, 0.5268, 0.5866], ["O", 0.2454, 0.7837, 0.9312], ["Mg", 0.0504, 0.1552, 0.6933], ["Mg", 0.0978, 0.2456, 0.9416], ["O", 0.7426, 0.8956, 0.6547], ["O", 0.3713, 0.09, 0.2076], ["O", 0.9575, 0.7632, 0.2735], ["Mg", 0.4377, 0.9604, 0.1166], ["O", 0.9179, 0.6409, 0.7346], ["Mg", 0.7093, 0.0373, 0.7677], ["O", 0.614, 0.6561, 0.3307], ["Mg", 0.3735, 0.8035, 0.6017], ["O", 0.3867, 0.6487, 0.4883], ["O", 0.7218, 0.7845, 0.1279], ["O", 0.6564, 0.723, 0.876], ["O", 0.1171, 0.5744, 0.8417], ["Mg", 0.3554, 0.6998, 0.0749], ["Mg", 0.5288, 0.2197, 0.6602], ["O", 0.333, 0.5069, 0.7088], ["Hf", 0.2856, 0.6493, 0.8168], ["O", 0.2389, 0.3908, 0.5361], ["O", 0.1783, 0.6105, 0.3753], ["O", 0.0691, 0.3231, 0.6957], ["Mg", 0.2838, 0.084, 0.8141], ["Hf", 0.3431, 0.742, 0.3361], ["Mg", 0.3962, 0.883, 0.8682], ["Mg", 0.044, 0.6104, 0.234], ["O", 0.1275, 0.0656, 0.5728], ["Mg", 0.8131, 0.1759, 0.5707], ["Mg", 0.8881, 0.9065, 0.363], ["O", 0.6583, 0.424, 0.3948], ["O", 0.3083, 0.9443, 0.7007], ["Mg", 0.021, 0.7276, 0.8429], ["O", 0.3939, 0.6092, 0.2229], ["O", 0.9875, 0.7067, 0.0182], ["O", 0.2151, 0.7701, 0.202], ["O", 0.0955, 0.0062, 0.2987], ["O", 0.4462, 0.8545, 0.2605], ["O", 0.9459, 0.1538, 0.9902], ["O", 0.6233, 0.1937, 0.8066], ["O", 0.6485, 0.1207, 0.5804], ["O", 0.652, 0.6119, 0.643], ["O", 0.3268, 0.5588, 0.9726], ["Mg", 0.042, 0.1079, 0.43], ["Mg", 0.1315, 0.8084, 0.0575], ["O", 0.3641, 0.04, 0.9581], ["Mg", 0.6184, 0.8271, 0.2701], ["Mg", 0.8775, 0.3002, 0.0434], ["Mg", 0.8918, 0.8311, 0.117], ["O", 0.613, 0.0089, 0.3343], ["O", 0.4346, 0.73, 0.7572], ["Mg", 0.5278, 0.1167, 0.9352], ["Mg", 0.3998, 0.4015, 0.9375], ["O", 0.7997, 0.9465, 0.9149], ["O", 0.8595, 0.3238, 0.4877], ["O", 0.8218, 0.4073, 0.7162], ["O", 0.5382, 0.8435, 0.551], ["O", 0.7429, 0.8282, 0.4054], ["Mg", 0.6232, 0.5819, 0.9851], ["O", 0.0181, 0.8836, 0.7626], ["Mg", 0.8998, 0.5537, 0.0329], ["Mg", 0.1044, 0.8249, 0.3585], ["Hf", 0.6862, 0.3622, 0.8348], ["Mg", 0.2696, 0.4991, 0.2615], ["O", 0.8168, 0.599, 0.4768], ["O", 0.5463, 0.4689, 0.8654], ["Mg", 0.5001, 0.1462, 0.3156], ["O", 0.1445, 0.2048, 0.1119], ["Mg", 0.3044, 0.0757, 0.5835], ["O", 0.0287, 0.9435, 0.0416], ["Mg", 0.7058, 0.0746, 0.1994], ["Hf", 0.0053, 0.0859, 0.1549], ["Mg", 0.5071, 0.532, 0.7004], ["Hf", 0.9617, 0.0093, 0.8816], ["O", 0.475, 0.8124, 0.0204], ["O", 0.8752, 0.0444, 0.4753], ["O", 0.8863, 0.0966, 0.7221], ["O", 0.9931, 0.4032, 0.9486], ["O", 0.7217, 0.2957, 0.9922], ["Hf", 0.6588, 0.9618, 0.4998], ["Mg", 0.9082, 0.934, 0.621], ["O", 0.2403, 0.3364, 0.9], ["Mg", 0.7587, 0.6276, 0.7828], ["Mg", 0.2575, 0.3429, 0.7145], ["Mg", 0.2887, 0.2843, 0.4126]]}, "structure_after_r2scan": {"lattice_angstrom": [[11.272, -0.089, 0.018], [-0.089, 11.354, 0.292], [0.018, 0.292, 11.23]], "sites_fractional": [["Hf", 0.2308, 0.5698, 0.5499], ["Mg", 0.5935, 0.3162, 0.1032], ["O", 0.46, 0.2615, 0.0165], ["Hf", 0.7395, 0.4532, 0.5466], ["O", 0.5665, 0.9496, 0.8319], ["O", 0.6491, 0.2374, 0.2459], ["O", 0.1091, 0.2697, 0.3852], ["Mg", 0.315, 0.1742, 0.0666], ["Mg", 0.6527, 0.7053, 0.4959], ["O", 0.8569, 0.9889, 0.206], ["Mg", 0.0506, 0.3702, 0.5159], ["O", 0.0056, 0.8329, 0.5101], ["Hf", 0.6476, 0.864, 0.9861], ["O", 0.3561, 0.199, 0.6956], ["O", 0.2628, 0.8676, 0.4411], ["O", 0.21, 0.7156, 0.6556], ["Mg", 0.1629, 0.4707, 0.9893], ["Mg", 0.0745, 0.3189, 0.2201], ["O", 0.9164, 0.2405, 0.2048], ["Mg", 0.2772, 0.0194, 0.3332], ["O", 0.8753, 0.5158, 0.214], ["O", 0.1197, 0.1061, 0.839], ["O", 0.5943, 0.3822, 0.6454], ["O", 0.7758, 0.5172, 0.9165], ["Mg", 0.5958, 0.8101, 0.7278], ["Mg", 0.1464, 0.8838, 0.6262], ["O", 0.1314, 0.4769, 0.1649], ["O", 0.388, 0.3916, 0.3168], ["Hf", 0.5317, 0.5055, 0.2879], ["O", 0.6046, 0.0169, 0.0736], ["O", 0.5865, 0.4862, 0.127], ["Hf", 0.9875, 0.4705, 0.7645], ["Mg", 0.7911, 0.3397, 0.3026], ["Mg", 0.795, 0.651, 0.2985], ["O", 0.3657, 0.1358, 0.4348], ["Mg", 0.9497, 0.6713, 0.5589], ["O", 0.0486, 0.5288, 0.587], ["O", 0.2449, 0.7781, 0.9302], ["Mg", 0.0541, 0.1572, 0.6896], ["Mg", 0.0958, 0.2439, 0.9354], ["O", 0.7457, 0.8939, 0.659], ["O", 0.3725, 0.0867, 0.2048], ["O", 0.9578, 0.7574, 0.2747], ["Mg", 0.4365, 0.9587, 0.1165], ["O", 0.92, 0.642, 0.7333], ["Mg", 0.7092, 0.0382, 0.7643], ["O", 0.6095, 0.6579, 0.3336], ["Mg", 0.3743, 0.806, 0.5997], ["O", 0.3869, 0.6509, 0.4928], ["O", 0.7251, 0.7789, 0.1334], ["O", 0.6593, 0.7244, 0.8788], ["O", 0.116, 0.5724, 0.8442], ["Mg", 0.3533, 0.6971, 0.072], ["Mg", 0.5305, 0.2188, 0.6582], ["O", 0.3306, 0.5075, 0.7125], ["Hf", 0.286, 0.648, 0.8175], ["O", 0.2368, 0.3953, 0.5372], ["O", 0.175, 0.613, 0.3759], ["O", 0.0687, 0.3244, 0.7022], ["Mg", 0.2847, 0.08, 0.8134], ["Hf", 0.3475, 0.746, 0.3351], ["Mg", 0.3983, 0.8818, 0.8673], ["Mg", 0.0344, 0.6027, 0.2403], ["O", 0.1271, 0.0655, 0.5718], ["Mg", 0.8148, 0.1761, 0.5658], ["Mg", 0.8941, 0.9038, 0.3657], ["O", 0.6582, 0.4259, 0.3929], ["O", 0.3096, 0.9438, 0.7013], ["Mg", 0.0231, 0.7238, 0.8437], ["O", 0.3908, 0.6134, 0.2253], ["O", 0.987, 0.7018, 0.0225], ["O", 0.2209, 0.7819, 0.2015], ["O", 0.0914, 0.0059, 0.3016], ["O", 0.4555, 0.8575, 0.2632], ["O", 0.9443, 0.1493, 0.9842], ["O", 0.6256, 0.194, 0.8059], ["O", 0.6505, 0.1186, 0.5835], ["O", 0.6537, 0.61, 0.6445], ["O", 0.3275, 0.5547, 0.9764], ["Mg", 0.0396, 0.1089, 0.4281], ["Mg", 0.1321, 0.8063, 0.0561], ["O", 0.3667, 0.0382, 0.9577], ["Mg", 0.6248, 0.8345, 0.2714], ["Mg", 0.8756, 0.2902, 0.0371], ["Mg", 0.893, 0.8298, 0.1173], ["O", 0.615, 0.0145, 0.3354], ["O", 0.4352, 0.732, 0.7595], ["Mg", 0.5321, 0.1187, 0.9398], ["Mg", 0.3985, 0.4021, 0.9369], ["O", 0.8008, 0.9445, 0.917], ["O", 0.8625, 0.3292, 0.4863], ["O", 0.8225, 0.4047, 0.7156], ["O", 0.5408, 0.8457, 0.552], ["O", 0.7439, 0.8311, 0.4072], ["Mg", 0.622, 0.5776, 0.9782], ["O", 0.0205, 0.8834, 0.7646], ["Mg", 0.8963, 0.5475, 0.0371], ["Mg", 0.1073, 0.8199, 0.3554], ["Hf", 0.6833, 0.3628, 0.8318], ["Mg", 0.2648, 0.5025, 0.2664], ["O", 0.8163, 0.6011, 0.4743], ["O", 0.5453, 0.4689, 0.8624], ["Mg", 0.4994, 0.1457, 0.3126], ["O", 0.1438, 0.2028, 0.1101], ["Mg", 0.3047, 0.0776, 0.5839], ["O", 0.0302, 0.9405, 0.0436], ["Mg", 0.7093, 0.0829, 0.1989], ["Hf", 0.004, 0.0809, 0.1517], ["Mg", 0.5051, 0.5307, 0.695], ["Hf", 0.9627, 0.0063, 0.8797], ["O", 0.4737, 0.8124, 0.0227], ["O", 0.872, 0.0441, 0.4735], ["O", 0.89, 0.0953, 0.7181], ["O", 0.9925, 0.3992, 0.9513], ["O", 0.7177, 0.292, 0.992], ["Hf", 0.6655, 0.9643, 0.4995], ["Mg", 0.9109, 0.934, 0.6231], ["O", 0.241, 0.3353, 0.9021], ["Mg", 0.7598, 0.6348, 0.7811], ["Mg", 0.2576, 0.3426, 0.7168], ["Mg", 0.2878, 0.2878, 0.4198]]}, "run_times": ["r²SCAN and HSE06 on the channel's crystal in our DFT code (4 atoms): 11 s on 16 vCPUs (Intel Xeon).", "melt, quench and vibrations of the glass with PET-MAD, 6 runs (121 atoms): 2,111 to 2,794 s each on 4 vCPUs (AMD EPYC).", "r²SCAN relaxation of the glass in our DFT code, 6 runs (121 atoms): 128 to 686 s each on 16 vCPUs (AMD EPYC, Intel Xeon).", "levels of the glass in our DFT code, once with HSE06 and twice with dielectric-dependent PBE0, 6 runs (121 atoms): 360 to 688 s each on 16 vCPUs (AMD EPYC, Intel Xeon).", "melt and quench of the insulator on the channel with PET-MAD, 10 runs (309 atoms): 792 to 7,498 s each on 16 vCPUs (AMD EPYC, Intel Xeon).", "r²SCAN relaxation of the stack in our DFT code, 10 runs (399 atoms): 351 to 1,493 s each on 16 vCPUs (AMD EPYC, Intel Xeon)."]}